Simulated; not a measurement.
{"series": "Ions by the loss of NHMe2 from Hf(NHMe2)X4, in the gas", "what_changes": "the ligand X", "about": "These values are gathered from the members' own records, and the series may have further members that aren't given here. A pair of members is compared in the methods that have both. The methods disagree on it if two put it in opposite orders, each by more than any stated margin, and it's otherwise too close to tell if one is within that margin. Signs are counted likewise. A percentage is null where the mean size is within the margin. Agreement between methods doesn't show that they're right.", "quantities": [{"quantity": "the threshold at 0 K of dissociative ionisation, in eV", "methods_and_checks": ["A threshold is the least energy that an electron has to bring for the parts at rest, with no barrier or resonance calculated, and a negative one means that the step gives out energy. Single points in PySCF, in a triple-zeta basis with diffuse functions (quadruple zeta for CCSD(T)), on ωB97X-D3(BJ) structures, with a shared spin–orbit shift and, unless the value is vertical, zero-point energy. A member may never have been made. Each ion has the lowest form that any start reached. Other isomers weren't searched for, and may lie lower. The check that follows covers only the members that are marked as within it. On 16 measured thresholds of dissociative ionisation (of halomethanes, three hydrides and three carbonyls), ωB97M-V is off by a mean of 0.25 eV (2.1%), which passes the limit of 3% that was set beforehand, as do its trends."], "members": [{"member": "e⁻ + HfF4(NHMe2) → HfF4⁺ + HNMe2 + 2 e⁻ (X = F)", "ωB97M-V": 15.25, "PBE0-D3(BJ)": 15.01, "r²SCAN-D4": 14.91, "B2GP-PLYP-D3(BJ)": 15.53}, {"member": "e⁻ + HfCl4(NHMe2) → HfCl4⁺ + HNMe2 + 2 e⁻ (X = Cl)", "ωB97M-V": 12.57, "PBE0-D3(BJ)": 12.33, "r²SCAN-D4": 12.27, "B2GP-PLYP-D3(BJ)": 12.63}, {"member": "e⁻ + Hf(OMe)4(NHMe2) → Hf(OMe)4⁺ + HNMe2 + 2 e⁻ (X = OMe, methoxo)", "ωB97M-V": 9.91, "PBE0-D3(BJ)": 9.64, "r²SCAN-D4": 9.51, "B2GP-PLYP-D3(BJ)": 9.99}], "agreement": {"margin": 0.05, "all methods": {"on_each_member's_sign": {"agree": 3, "disagree": 0}, "on_each_pair's_order": {"agree": 3, "disagree": 0}}, "PBE0-D3(BJ) against ωB97M-V": {"on_each_member's_sign": {"agree": 3, "disagree": 0}, "on_each_pair's_order": {"agree": 3, "disagree": 0}, "mean_difference": -0.25, "mean_absolute_difference_as_percent_of_the_mean_size": 2.0, "mean_absolute_difference_in_changes_between_members_as_percent_of_their_mean_size": 0.6}, "r²SCAN-D4 against ωB97M-V": {"on_each_member's_sign": {"agree": 3, "disagree": 0}, "on_each_pair's_order": {"agree": 3, "disagree": 0}, "mean_difference": -0.347, "mean_absolute_difference_as_percent_of_the_mean_size": 2.8, "mean_absolute_difference_in_changes_between_members_as_percent_of_their_mean_size": 1.9}, "B2GP-PLYP-D3(BJ) against ωB97M-V": {"on_each_member's_sign": {"agree": 3, "disagree": 0}, "on_each_pair's_order": {"agree": 3, "disagree": 0}, "mean_difference": 0.14, "mean_absolute_difference_as_percent_of_the_mean_size": 1.1, "mean_absolute_difference_in_changes_between_members_as_percent_of_their_mean_size": 4.1}}}, {"quantity": "the threshold at 0 K of dissociative attachment, with the electron on what remains, in eV", "methods_and_checks": ["A threshold is the least energy that an electron has to bring for the parts at rest, with no barrier or resonance calculated, and a negative one means that the step gives out energy. Single points in PySCF, in a triple-zeta basis with diffuse functions (quadruple zeta for CCSD(T)), on ωB97X-D3(BJ) structures, with a shared spin–orbit shift and, unless the value is vertical, zero-point energy. A member may never have been made. Each ion has the lowest form that any start reached. Other isomers weren't searched for, and may lie lower. Thresholds of attachment aren't checked against measurements."], "members": [{"member": "e⁻ + HfF4(NHMe2) → HfF4⁻ + HNMe2 (X = F)", "ωB97M-V": 0.84, "PBE0-D3(BJ)": 0.73, "r²SCAN-D4": 0.76, "B2GP-PLYP-D3(BJ)": 0.88}, {"member": "e⁻ + HfCl4(NHMe2) → HfCl4⁻ + HNMe2 (X = Cl)", "ωB97M-V": -0.02, "PBE0-D3(BJ)": -0.03, "r²SCAN-D4": -0.05, "B2GP-PLYP-D3(BJ)": 0.14}, {"member": "e⁻ + Hf(OMe)4(NHMe2) → Hf(OMe)4⁻ + HNMe2 (X = OMe, methoxo)", "ωB97M-V": 1.56, "PBE0-D3(BJ)": 1.41, "r²SCAN-D4": 1.37, "B2GP-PLYP-D3(BJ)": 1.64}], "agreement": {"margin": 0.05, "all methods": {"on_each_member's_sign": {"agree": 2, "disagree": 0, "too_close_to_tell": 1}, "on_each_pair's_order": {"agree": 3, "disagree": 0}}, "PBE0-D3(BJ) against ωB97M-V": {"on_each_member's_sign": {"agree": 2, "disagree": 0, "too_close_to_tell": 1}, "on_each_pair's_order": {"agree": 3, "disagree": 0}, "mean_difference": -0.09, "mean_absolute_difference_as_percent_of_the_mean_size": 11.2, "mean_absolute_difference_in_changes_between_members_as_percent_of_their_mean_size": 8.9}, "r²SCAN-D4 against ωB97M-V": {"on_each_member's_sign": {"agree": 2, "disagree": 0, "too_close_to_tell": 1}, "on_each_pair's_order": {"agree": 3, "disagree": 0}, "mean_difference": -0.1, "mean_absolute_difference_as_percent_of_the_mean_size": 12.4, "mean_absolute_difference_in_changes_between_members_as_percent_of_their_mean_size": 10.1}, "B2GP-PLYP-D3(BJ) against ωB97M-V": {"on_each_member's_sign": {"agree": 2, "disagree": 0, "too_close_to_tell": 1}, "on_each_pair's_order": {"agree": 3, "disagree": 0}, "mean_difference": 0.0933, "mean_absolute_difference_as_percent_of_the_mean_size": 11.6, "mean_absolute_difference_in_changes_between_members_as_percent_of_their_mean_size": 7.6}}}]}